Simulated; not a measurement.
{"series": "Binding of C₃H₄N₂, to give Co(II) with n × imidazole, at a net charge of +2", "what_changes": "the number of ligands, n", "about": "These values are gathered from the members' own records, and the series may have further members that aren't given here. A pair of members is compared in the methods that have both. The methods disagree on it if two put it in opposite orders, each by more than any stated margin, and it's otherwise too close to tell if one is within that margin. Signs are counted likewise. A percentage is null where the mean size is within the margin. Agreement between methods doesn't show that they're right.", "quantities": [{"quantity": "log₁₀ K of binding, with 12 outer waters", "methods_and_checks": ["Single points in def2-TZVPD and SMD water, with any CCSD(T) in a local approximation (DLPNO) and near its basis limit, on B3LYP-D4's structures and vibrations of the lowest forms that a learned potential proposed, at 25 °C. Any CCSD(T) has ωB97M-V's outer waters. All methods share their arrangements, which scatter by about 6 kJ/mol a solute, so small differences between members may be chance. Against 553 binding constants that were measured, or follow from measured constants, ωB97M-V's values with 12 outer waters were 2.5 powers of ten off on average (50% of their mean size), with a mean error of +1.8. The other methods' average misses were: PBE0-D3(BJ) 3.3, r²SCAN-D4 2.9, CCSD(T) 2.5 (on 131). Between like-charged cases that differ only in the ion or the ligand, the 2741 changes were off by 67% of their measured mean size, and 92% of the 1754 of a power of ten or more had the right sign. Within one oxidation state, the 2708 changes were off by 67% of their measured mean size, and 92% of the 1736 of a power of ten or more had the right sign. The check of ωB97M-V, whose marks were 2 powers of ten, 50% and 85%, was missed."], "members": [{"member": "n = 1", "note": "[Co(H₂O)₆]²⁺ + C₃H₄N₂ ⇌ [Co(C₃H₄N₂)(H₂O)₅]²⁺ + H₂O.", "ωB97M-V": 4.2, "PBE0-D3(BJ)": 4.6, "r²SCAN-D4": 4.3}, {"member": "n = 2", "note": "[Co(C₃H₄N₂)(H₂O)₅]²⁺ + C₃H₄N₂ ⇌ [Co(C₃H₄N₂)₂(H₂O)₄]²⁺ + H₂O.", "ωB97M-V": 3.1, "PBE0-D3(BJ)": 1.9, "r²SCAN-D4": 1.9}, {"member": "n = 3", "note": "[Co(C₃H₄N₂)₂(H₂O)₄]²⁺ + C₃H₄N₂ ⇌ [Co(C₃H₄N₂)₃(H₂O)₃]²⁺ + H₂O.", "ωB97M-V": 2.8, "PBE0-D3(BJ)": 3.5, "r²SCAN-D4": 2.7}], "agreement": {"margin": 0.5, "all methods": {"on_each_member's_sign": {"agree": 3, "disagree": 0}, "on_each_pair's_order": {"agree": 2, "disagree": 0, "too_close_to_tell": 1}}, "PBE0-D3(BJ) against ωB97M-V": {"on_each_member's_sign": {"agree": 3, "disagree": 0}, "on_each_pair's_order": {"agree": 2, "disagree": 0, "too_close_to_tell": 1}, "mean_difference": -0.0333, "mean_absolute_difference_as_percent_of_the_mean_size": 22.8, "mean_absolute_difference_in_changes_between_members_as_percent_of_their_mean_size": 135.7}, "r²SCAN-D4 against ωB97M-V": {"on_each_member's_sign": {"agree": 3, "disagree": 0}, "on_each_pair's_order": {"agree": 2, "disagree": 0, "too_close_to_tell": 1}, "mean_difference": -0.4, "mean_absolute_difference_as_percent_of_the_mean_size": 13.9, "mean_absolute_difference_in_changes_between_members_as_percent_of_their_mean_size": 92.9}}}, {"quantity": "log₁₀ K of binding, with no outer waters", "methods_and_checks": ["Single points in def2-TZVPD and SMD water, with any CCSD(T) in a local approximation (DLPNO) and near its basis limit, on B3LYP-D4's structures and vibrations of the lowest forms that a learned potential proposed, at 25 °C. Each species' form was chosen by ωB97M-V, allowing for outer waters, and so needn't be its lowest without them, or in another method. Against 553 binding constants that were measured, or follow from measured constants, ωB97M-V's values with no outer waters were 9.3 powers of ten off on average (185% of their mean size), with a mean error of +9.3. The other methods' average misses were: PBE0-D3(BJ) 10.0, r²SCAN-D4 10.1, LC-ωPBE-D3(BJ) 10.4, CCSD(T) 9.1 (on 188). Between like-charged cases that differ only in the ion or the ligand, the 2741 changes were off by 121% of their measured mean size, and 93% of the 1754 of a power of ten or more had the right sign. Within one oxidation state, the 2708 changes were off by 120% of their measured mean size, and 93% of the 1736 of a power of ten or more had the right sign. The check of ωB97M-V, whose marks were 2 powers of ten, 50% and 85%, was missed."], "members": [{"member": "n = 1", "note": "[Co(H₂O)₆]²⁺ + C₃H₄N₂ ⇌ [Co(C₃H₄N₂)(H₂O)₅]²⁺ + H₂O.", "ωB97M-V": 3.7, "PBE0-D3(BJ)": 4.1, "r²SCAN-D4": 3.8, "LC-ωPBE-D3(BJ)": 4.9}, {"member": "n = 2", "note": "[Co(C₃H₄N₂)(H₂O)₅]²⁺ + C₃H₄N₂ ⇌ [Co(C₃H₄N₂)₂(H₂O)₄]²⁺ + H₂O.", "ωB97M-V": 3.5, "PBE0-D3(BJ)": 3.9, "r²SCAN-D4": 3.7, "LC-ωPBE-D3(BJ)": 4.6}, {"member": "n = 3", "note": "[Co(C₃H₄N₂)₂(H₂O)₄]²⁺ + C₃H₄N₂ ⇌ [Co(C₃H₄N₂)₃(H₂O)₃]²⁺ + H₂O.", "ωB97M-V": 1.6, "PBE0-D3(BJ)": 1.9, "r²SCAN-D4": 1.4, "LC-ωPBE-D3(BJ)": 2.6}], "agreement": {"margin": 0.5, "all methods": {"on_each_member's_sign": {"agree": 3, "disagree": 0}, "on_each_pair's_order": {"agree": 2, "disagree": 0, "too_close_to_tell": 1}}, "PBE0-D3(BJ) against ωB97M-V": {"on_each_member's_sign": {"agree": 3, "disagree": 0}, "on_each_pair's_order": {"agree": 2, "disagree": 0, "too_close_to_tell": 1}, "mean_difference": 0.367, "mean_absolute_difference_as_percent_of_the_mean_size": 12.5, "mean_absolute_difference_in_changes_between_members_as_percent_of_their_mean_size": 4.8}, "r²SCAN-D4 against ωB97M-V": {"on_each_member's_sign": {"agree": 3, "disagree": 0}, "on_each_pair's_order": {"agree": 2, "disagree": 0, "too_close_to_tell": 1}, "mean_difference": 0.0333, "mean_absolute_difference_as_percent_of_the_mean_size": 5.7, "mean_absolute_difference_in_changes_between_members_as_percent_of_their_mean_size": 19.0}, "LC-ωPBE-D3(BJ) against ωB97M-V": {"on_each_member's_sign": {"agree": 3, "disagree": 0}, "on_each_pair's_order": {"agree": 2, "disagree": 0, "too_close_to_tell": 1}, "mean_difference": 1.1, "mean_absolute_difference_as_percent_of_the_mean_size": 37.5, "mean_absolute_difference_in_changes_between_members_as_percent_of_their_mean_size": 9.5}}}, {"quantity": "the product's shortest bond from the centre to that ligand, in Å", "methods_and_checks": ["B3LYP-D4 in C-PCM water, with no outer waters. Each species' form was chosen by ωB97M-V, allowing for outer waters, and so needn't be its lowest without them, or in another method."], "members": [{"member": "n = 1", "note": "In [Co(C₃H₄N₂)(H₂O)₅]²⁺.", "B3LYP-D4": 2.065}, {"member": "n = 2", "note": "In [Co(C₃H₄N₂)₂(H₂O)₄]²⁺.", "B3LYP-D4": 2.073}, {"member": "n = 3", "note": "In [Co(C₃H₄N₂)₃(H₂O)₃]²⁺.", "B3LYP-D4": 2.087}]}]}